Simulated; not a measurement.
{"title": "A matched pair for the selective deposition of HfO₂: HfCl₄, with no inhibitor, on H-terminated Ge and on SiO₂", "precursor": "HfCl₄ [hafnium tetrachloride]", "series": ["Selective deposition: HfCl₄ [hafnium tetrachloride], with no inhibitor, on two surfaces. The first is each member in turn, and the second is amorphous SiO₂ with 4.1 OH per nm²", "Selective deposition: each precursor, with no inhibitor, on two surfaces. The first is Ge(100)-(2×1), with one H on each dimer atom, and the second is amorphous SiO₂ with 4.1 OH per nm²"], "method": "Plane-wave PAW DFT, on periodic slabs. Learned potentials quenched any glass and proposed the poses and paths, and r²SCAN+rVV10 refined the lowest, so it gives the structures, bond lengths and charges. The other functionals' energies are single points on those structures, with hybrids only where the slab has a gap. A lower pose or path may exist, and only a few sorts of first reaction were searched.", "known_errors": "Such calculations failed our test of whether they predict a measured selectivity. A kinetic rule, which we fixed beforehand, turned their energies into a call of growth on one surface, on the other, or with no selectivity. It was right for 22 of 50 published cases (44%), where always saying “no selectivity” is right for 25. Of the 25 selective cases it got 6 and had 3 backwards, and it called 9 of the other 25 selective. Where all the functionals agreed it was right for 19 of 38. On 24 further cases it got 11, as does that same guess. This tests the slabs, the energies and that rule together, and says nothing of any one energy's accuracy. The simpler comparisons of rates that are given here weren't tested themselves, and neither they nor the methods' agreement should be read as a forecast of whether or where a film grows. Each surface is one small, ideal patch, which is taken to stay as it is. A rate is that of the most reactive site that was found, however scarce, so a face with few such sites can seem as reactive as one with many. Steps, grain boundaries, dirt, later reactions, the precursor's decomposition in the gas and the growth of nuclei are left out, so a ratio of first steps' rates isn't a film's selectivity. This method's transition states missed our check against measurements: r²SCAN+rVV10 put 18 of 19, mostly of small molecules on silicon and metals, lower against the gas than experiments do, and was off by 0.38 eV on average (76% of their mean size, or 3.7 decades in a rate at 250 °C), and rev-vdW-DF2 by 0.30 eV (59%). A second check judged r²SCAN+rVV10's mean errors by pass marks that we fixed beforehand. Its measurements are mostly of small molecules, and its desorptions mostly of weakly bound ones, near 200 K. The 55 free-energy barriers to desorption from metals were 22% off, mostly too high, which passes, but is no better than guessing one value for all (rev-vdW-DF2 was 30% off, mostly too low, and misses). Without Au and Ag r²SCAN+rVV10's error is 32%, which would miss. The 31 on bare oxides and graphite were 18% off, which passes (rev-vdW-DF2 was 29% off, and misses). The 20 prefactors of desorption were 1.5 decades off, mostly too high, which only just passes, but is no better than guessing one value for all. The 16 free-energy barriers to a first reaction on metals were 26% off, mostly too low, which misses (rev-vdW-DF2 was 26% off, mostly too low, and misses). The 14 free-energy barriers to a layer's decomposition on metals were 51% off, mostly too high, which misses, and is no better than guessing one value for all (rev-vdW-DF2 was 50% off, and misses). The worst was four times too high, in a perfect layer that left its fragments no free site, and 3 more layers gave no value. The 10 chances that a precursor reacts at a collision were 4.2 decades off, too high in 8, which misses, and is no better than guessing one value for all (rev-vdW-DF2 was 4.0 decades off, too high in 8, and misses). About half of those references are our estimates from the dose that saturates a face, whereas the calculation is for its best site. The 12 chances that H₂ or CH₄ reacts at a collision with a metal were 1.6 decades off, too high in 12, which passes (rev-vdW-DF2 was 1.0 decades off, too high in 10, and passes). The 43 full layers' densities were 27% off, which misses. On metals the outcome was right for 42 of 43 molecules that react on heating, and 18 of 27 that leave whole, which misses. Another 5 of its slowest cases hadn't ended. No rate was checked for a precursor of Mo, Ru or Hf, on a native oxide, or for any precursor on a layer. Our H-terminated Ge(100) is taken to keep all its H, but a dimer's loss of H₂ costs only 1.3 eV on average in r²SCAN+rVV10. So a hot face has some bare dimers, whose reactions are left out, and can outweigh those that are given. The SiO₂ slab isn't in its lowest form. The values here count from the slab as it was prepared, unless they say otherwise.", "definitions": "Energies are electronic ones, in eV, with no zero-point term. A binding energy, a top and a reaction energy count from the surface and the molecule apart, and are negative where they lie lower. A reaction's top is its highest saddle, or what stands in for one, and its products may lie higher still. Its barrier is that top above the whole molecule's bound state, as it's given. No barrier was searched between that state and the gas or a path's start, so the desorption barrier is taken as the binding's size. A reaction's values are those of the site where its path was followed, and its product may lie lower at another. A table of the fastest reaction's rates takes each method's own fastest at each temperature. A star marks what is bound to the surface, and ·H a molecule or ligand that has taken up a hydrogen.", "rates": {"about": "Rates are by transition-state theory, from each named method's energies on r²SCAN+rVV10's structures, with a value for each temperature. The spread is the range of the methods' logarithms. rev-vdW-DF2 and optB88-vdW are close kin, so their agreement shows little. Gases are ideal, with their translation, rigid rotation, symmetry number and spin. Calculated vibrations are r²SCAN+rVV10's harmonic ones, of the whole molecule and of the surface's light atoms that it engages. A small imaginary one counts as real, and any under 50 cm⁻¹ is raised to that. Estimated vibrations come from a rule of ours, which turns a gas's rigid motions into soft vibrations and is fitted to calculated ones, so their prefactors are only typical ones. On 919 calculated states, most of them outside that fit, it misses the free energy's thermal part by 12% on average (about 13-fold in a rate at 280 °C), and by far more with bulky ligands, so it's shifted to match a like calculated state where there is one. Every site is taken to cover 0.2 nm², to match the calculated one, to ignore its neighbours and to trap each molecule that strikes it while it's empty. Desorption follows from that by detailed balance. “At once” marks a constant over kT/h, about 10¹³ s⁻¹, where this theory fails and no spread is given. A reaction's rate is how fast an unreacted site is converted for good, if that were its only reaction. A product can fall back until its by-product leaves, or until a further step uses it up, which is assumed to take a second. Only the time that a site spends unreacted is counted, so a rate can exceed that step's. The rate includes the wait for a molecule, so it can't exceed the collisions, and methods that all reach that limit may still differ on the barrier. Tunnelling, other conformers and a weakly bound molecule's free gliding are left out, so the spread isn't the whole error. These are single steps on an ideal face, and not rates of growth.", "celsius": [150, 250, 350], "pressures_Pa": {"precursor": 10}}, "surfaces": {"H-terminated Ge": {"is": "Ge(100)-(2×1), with one H on each dimer atom", "slab's_band_edges_from_the_vacuum_eV": {"r²SCAN+rVV10": {"highest_filled": -4.93, "lowest_empty": -3.54}, "HSE06-D3(BJ)": {"highest_filled": -5.11, "lowest_empty": -3.32}}}, "SiO₂": {"is": "amorphous SiO₂ with 4.1 OH per nm²", "note": "This is one patch of 1.5 nm² of one glass, whose sites differ from each other and from other patches'. It has strained small rings, and hollows about 5 Å deep.", "slab's_band_edges_from_the_vacuum_eV": {"r²SCAN+rVV10": {"highest_filled": -8.15, "lowest_empty": -1.93}, "HSE06-D3(BJ)": {"highest_filled": -9.09, "lowest_empty": -1.75}}}}, "precursor_on_the_clean_surfaces": {"H-terminated Ge": {"cell": "1.28 nm², 80 atoms before the gas, 2×2 k-points and 510 eV", "whole_molecule": {"held_by": "no bond or hydrogen bond, going by distances", "shortest_distances_Å": {"its Hf to the face's H": 2.32}, "binding_energy_eV": {"r²SCAN+rVV10": -0.56, "rev-vdW-DF2": -0.46, "optB88-vdW": -0.63, "HSE06-D3(BJ)": -0.79, "ωB97M-V": -0.67, "spread": "0.33 eV (59%)"}, "vibrations": "calculated", "desorption": {"log10_prefactor_per_second_at_250_C": 16.3, "log10_rate_constant_per_second": {"r²SCAN+rVV10": [10.9, 11.9, 12.6], "rev-vdW-DF2": [12.0, 12.8, "at once"], "optB88-vdW": [10.0, 11.2, 12.0], "HSE06-D3(BJ)": [8.1, 9.7, 10.7], "ωB97M-V": [9.5, 10.8, 11.7], "spread": [3.9, 3.1, null]}}}, "fastest_reaction_by_r²SCAN+rVV10_at_250_C": {"equation": "Ge–H* + HfCl₄ → Ge–Cl* + HfHCl₃", "sort": "a swap of its Cl for the hydrogen of the face's Ge–H", "lengths_at_its_top_Å": {"Ge–H, parting": 2.07, "Ge–Cl, forming": 2.43, "Hf–H, forming": 1.88}, "barrier_eV": {"r²SCAN+rVV10": 1.24, "rev-vdW-DF2": 1.08, "optB88-vdW": 1.1, "HSE06-D3(BJ)": 1.24, "ωB97M-V": 1.38, "spread": "0.30 eV (24%)"}, "top_eV": {"r²SCAN+rVV10": 0.68, "rev-vdW-DF2": 0.62, "optB88-vdW": 0.47, "HSE06-D3(BJ)": 0.45, "ωB97M-V": 0.71, "spread": "0.26 eV (38%)"}, "reaction_energy_with_the_by_product_in_the_gas_eV": {"r²SCAN+rVV10": 1.34, "rev-vdW-DF2": 1.23, "optB88-vdW": 1.19, "HSE06-D3(BJ)": 1.23, "ωB97M-V": 1.25, "spread": "0.15 eV (11%)"}, "desorption_barrier_of_the_by_product_eV": {"r²SCAN+rVV10": 0.8, "rev-vdW-DF2": 0.68, "optB88-vdW": 0.8, "HSE06-D3(BJ)": 0.95, "ωB97M-V": 0.84, "spread": "0.27 eV (34%)"}, "vibrations": "calculated", "log10_prefactor_per_second_at_250_C": 12.2}, "log10_rate_of_the_fastest_reaction_per_site_per_second": {"r²SCAN+rVV10": [-10.6, -7.9, -6.4], "rev-vdW-DF2": [-9.3, -7.0, -5.8], "optB88-vdW": [-8.9, -6.3, -4.8], "HSE06-D3(BJ)": [-8.1, -6.4, -4.9], "ωB97M-V": [-9.8, -7.8, -6.5], "spread": [2.5, 1.6, 1.7]}, "other_reactions": [{"equation": "Ge–H* + HfCl₄ → Ge–HfCl₃* + HCl", "r²SCAN+rVV10": {"top_eV": 0.93, "reaction_energy_with_the_by_product_in_the_gas_eV": 1.15}}, {"equation": "HfCl₄ → HfCl₃* + Cl*", "r²SCAN+rVV10": {"top_eV": 1.14, "reaction_energy_eV": 0.7}, "notes_on_the_results": {"doubts": ["At 250 °C its product mostly falls back."]}}]}, "SiO₂": {"cell": "1.45 nm², 101 atoms before the gas, 1×1 k-points and 540 eV", "whole_molecule": {"held_by": "2 bonds between its Hf and the face's O and 2 hydrogen bonds between its Cl and the face's H", "shortest_distances_Å": {"its Hf to the face's O": 2.32, "its Cl to the face's H": 2.36}, "its_most_stretched_bond": "Hf–Cl, by 6%", "bader_charge_of_the_bound_molecule_e": -0.04, "binding_energy_eV": {"r²SCAN+rVV10": -1.32, "rev-vdW-DF2": -1.03, "optB88-vdW": -1.28, "HSE06-D3(BJ)": -1.36, "ωB97M-V": -1.44, "spread": "0.41 eV (31%)"}, "vibrations": "calculated", "desorption": {"log10_prefactor_per_second_at_250_C": 17.4, "log10_rate_constant_per_second": {"r²SCAN+rVV10": [3.0, 5.7, 7.6], "rev-vdW-DF2": [6.4, 8.5, 9.9], "optB88-vdW": [3.5, 6.2, 8.0], "HSE06-D3(BJ)": [2.5, 5.4, 7.3], "ωB97M-V": [1.6, 4.6, 6.7], "spread": [4.8, 3.9, 3.2]}}}, "fastest_reaction_by_r²SCAN+rVV10_at_250_C": {"equation": "O–H* + HfCl₄ → O–HfCl₃* + HCl", "sort": "exchange of its Cl with the face's O–H", "lengths_at_its_top_Å": {"O–H, parting": 1.39, "H–Cl, forming": 1.43, "Hf–O, forming": 2.1}, "barrier_eV": {"r²SCAN+rVV10": 0.59, "rev-vdW-DF2": 0.57, "optB88-vdW": 0.59, "HSE06-D3(BJ)": 0.63, "ωB97M-V": 0.72, "spread": "0.15 eV (25%)"}, "top_eV": {"r²SCAN+rVV10": -0.73, "rev-vdW-DF2": -0.47, "optB88-vdW": -0.69, "HSE06-D3(BJ)": -0.73, "ωB97M-V": -0.72, "spread": "0.26 eV (36%)"}, "reaction_energy_with_the_by_product_in_the_gas_eV": {"r²SCAN+rVV10": -0.56, "rev-vdW-DF2": -0.43, "optB88-vdW": -0.59, "HSE06-D3(BJ)": -0.66, "ωB97M-V": -0.67, "spread": "0.24 eV (43%)"}, "desorption_barrier_of_the_by_product_eV": {"r²SCAN+rVV10": 0.5, "rev-vdW-DF2": 0.4, "optB88-vdW": 0.49, "HSE06-D3(BJ)": 0.43, "ωB97M-V": 0.49, "spread": "0.10 eV (20%)"}, "vibrations": "calculated", "log10_prefactor_per_second_at_250_C": 12.5}, "log10_rate_of_the_fastest_reaction_per_site_per_second": {"r²SCAN+rVV10": [4.2, 4.1, 4.0], "rev-vdW-DF2": [4.1, 3.7, 3.1], "optB88-vdW": [4.2, 4.1, 4.0], "HSE06-D3(BJ)": [4.2, 4.1, 4.0], "ωB97M-V": [4.1, 4.1, 4.0], "spread": [0.1, 0.4, 0.9]}}}, "comparison": {"about": "These are calculated steps on ideal slabs, and no forecast of whether or where a film grows, even where the methods agree. A rule that we built on such steps called 22 of 50 published cases of selective deposition rightly (44%), where always saying “no selectivity” gets 25. What follows comes from the same states as the rates above. The precursor's uptake is how often an empty site gains it for at least a second. Where the bound molecule stays that long, every collision is assumed to count, less any that a calculated saddle before that state turns back. Otherwise it's the collisions times the chance of its likeliest reaction that leaves its central atom there. It has a range where a product can fall back or carry that atom off, or where the whole molecule, if it ignored its neighbours, would fill most sites but leaves within a second, as the further step that uses that state up takes a second or no time. Where r²SCAN+rVV10 has a by-product leave within that second, its calculated exit is the further step, and gives no range.", "log10_of_the_precursor's_uptake_on_H-terminated Ge_over_that_on_SiO₂": {"r²SCAN+rVV10": ["-15.3 to -13.3", "-13.0 to -11.5", "-11.4 to -10.3"], "rev-vdW-DF2": ["-15.2 to -12.5", "-12.5 to -10.5", "-10.4 to -8.8"], "optB88-vdW": ["-13.9 to -10.8", "-11.9 to -9.5", "-10.5 to -8.6"], "HSE06-D3(BJ)": ["-12.2 to -10.5", "-10.5 to -9.3", -9.3], "ωB97M-V": ["-16.4 to -13.6", "-13.9 to -11.8", "-12.2 to -10.5"], "spread": [4.2, 3.4, 2.9]}, "at_250_C": "By r²SCAN+rVV10, on H-terminated Ge the precursor is taken up by reacting (Ge–H* + HfCl₄ → Ge–HfCl₃* + HCl), at about 10^-9 s⁻¹, or at about 10^-7 s⁻¹ if the product of another path (Ge–H* + HfCl₄ → Ge–Cl* + HfHCl₃), which can fall back or desorb, is used up at once. On H-terminated Ge every H is taken to stay, but some may leave as H₂ at this temperature, and the uptake at the freed atoms, which is left out, could be far faster and so overturn any lead of the other face's. On SiO₂ the precursor is taken up by reacting (O–H* + HfCl₄ → O–HfCl₃* + HCl), at about 10^4 s⁻¹. Its calculated uptake is at least tenfold faster on SiO₂ by all 5 methods."}, "run_times": {"about": "Measured hours of all the calculations that this pair draws on, most of which other records share. A card is a GPU.", "programs": ["dft", "dft", "PET-MAD-S 1.6.0", "dft-python", "simple-dftd3 1.7"], "r²SCAN+rVV10": {"core_hours": 125.36}, "rev-vdW-DF2": {"core_hours": 11.38}, "optB88-vdW": {"core_hours": 12.5}, "HSE06-D3(BJ)": {"core_hours": 74.43, "card_hours": 0.02}, "ωB97M-V": {"core_hours": 230.89, "card_hours": 0.05}, "searches, and other runs": {"core_hours": 102.89, "card_hours": 0.07}}}